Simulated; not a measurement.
{"formula": "C14H20O3", "space_group": "P-1", "property": "Bader charges", "method": {"name": "r²SCAN+rVV10, with Bader's analysis of the density", "program": "our DFT code", "known_error": "In our tests on over 100 crystals, our DFT code's and VASP's mean charges of an element differed by 0.01 e in the median, and by about 0.3 e at most, in perchlorates, where our DFT code's match a calculation with all the electrons."}, "notes": ["Sites are numbered by element in the order of the structure's list, and are given only where an element's atoms differ by 0.05 e or more.", "A Bader charge is not an oxidation state: in a salt it's usually smaller, and in an alloy it also counts how the atoms share the space.", "Our own script averages the atoms' charges, and gives any maximum of the density on a bond between two like atoms of a non-metal or metalloid to those atoms.", "The remaining notes are on the crystal's structure and ground state.", "In a crystal of molecules, the gap in r²SCAN+rVV10 was typically 35 to 45% narrower than by G₀W₀ in our tests."], "caution": "The crystal's structure or ground state is in some doubt; see the notes after the results.", "structure": {"cell": {"a": 7.052, "b": 10.132, "c": 9.792, "alpha": 108.56, "beta": 106.35, "gamma": 102.72}, "sites": [["C", "2i", -0.0136, 0.0499, 0.2687], ["C", "2i", 0.0943, 0.4514, 0.6992], ["C", "2i", 0.0975, 0.6623, 0.3191], ["C", "2i", 0.2201, 0.1333, 0.3658], ["C", "2i", 0.2299, 0.3746, 0.6238], ["C", "2i", 0.2422, 0.5607, 0.864], ["C", "2i", 0.2602, 0.7241, 0.921], ["C", "2i", 0.2739, 0.14, 0.5308], ["C", "2i", 0.2782, 0.2934, 0.383], ["C", "2i", 0.3494, 0.0572, 0.2889], ["C", "2i", 0.3817, 0.2897, 0.0104], ["C", "2i", 0.4529, 0.4696, 0.733], ["C", "2i", 0.4567, 0.5704, 0.8613], ["C", "2i", 0.4846, 0.8017, 0.0467], ["H", "2i", 0.0514, 0.9552, 0.8496], ["H", "2i", 0.0567, 0.0631, 0.7385], ["H", "2i", 0.1097, 0.8954, 0.6808], ["H", "2i", 0.0375, 0.5109, 0.6295], ["H", "2i", 0.1412, 0.7471, 0.9671], ["H", "2i", 0.1964, 0.7403, 0.4419], ["H", "2i", 0.2155, 0.52, 0.9507], ["H", "2i", 0.2173, 0.0298, 0.5292], ["H", "2i", 0.246, 0.7588, 0.8244], ["H", "2i", 0.222, 0.2992, 0.2699], ["H", "2i", 0.3104, 0.9423, 0.2763], ["H", "2i", 0.2759, 0.2336, 0.0531], ["H", "2i", 0.3165, 0.0556, 0.1721], ["H", "2i", 0.2827, 0.3088, 0.9157], ["H", "2i", 0.4449, 0.1875, 0.5962], ["H", "2i", 0.4498, 0.3483, 0.4362], ["H", "2i", 0.4123, 0.5406, 0.2956], ["H", "2i", 0.4813, 0.7974, 0.156], ["H", "2i", 0.5183, 0.1136, 0.3557], ["H", "2i", 0.4512, 0.082, 0.9317], ["O", "2i", 0.1724, 0.2259, 0.6114], ["O", "2i", 0.1811, 0.3746, 0.4727], ["O", "2i", 0.1498, 0.6724, 0.2143]], "relaxed_in": "r²SCAN+rVV10", "starting_structure": "a measured one from the Crystallography Open Database"}, "values": {"mean_charges_e": {"C": 0.21, "H": 0.03, "O": -1.14}, "charges_of_unlike_sites_e": {"C1": -0.03, "C2": -0.02, "C3": 1.04, "C4": 0.08, "C5": 1.01, "C6": 0.02, "C7": 0.01, "C8": 0.47, "C9": 0.47, "C10": -0.03, "C11": 0.01, "C12": -0.07, "C13": -0.06, "C14": 0.01, "H1": -0.01, "H2": 0.04, "H3": 0.01, "H4": 0.1, "H5": 0.02, "H6": 0.03, "H7": 0.06, "H8": 0.04, "H9": -0.01, "H10": 0.03, "H11": 0.05, "H12": 0.0, "H13": 0.01, "H14": 0.05, "H15": 0.02, "H16": 0.01, "H17": 0.05, "H18": 0.02, "H19": -0.01, "H20": 0.0, "O1": -1.12, "O2": -1.12, "O3": -1.19}, "mean_basin_volumes_Å3": {"C": 8.1, "H": 6.8, "O": 15.1}}, "ground_state": {"method": "r²SCAN+rVV10", "program": "our DFT code", "energy_above_hull_meV_per_atom": 174, "magnetic_order": "none"}, "notes_on_the_results": {"notes": ["The remaining notes are on the crystal's structure and ground state.", "The crystal's relaxation moved far from the starting structure.", "Its volume ends 13% smaller and its cell's a ends 8% shorter than in the measured structure from which it began. The calculation leaves out thermal and zero-point expansion."]}, "run_times": {"this_property": ["Our DFT code, r²SCAN+rVV10 single point with Bader charges (74 atoms, 80 k-points): 39 s on 16 vCPUs (AMD EPYC)."]}}